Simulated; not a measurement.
{"formula": "Nb13Ru3", "space_group": "Amm2", "property": "relaxed structure and formation energy", "method": {"name": "r²SCAN", "program": "dft", "known_error": "On alloys and other crystals with few anions or none in our tests, it missed measured formation enthalpies by 0.05 eV per atom and volumes by 1.5% on average. Its competing phases and elements may have used any of our builds. Put on one zero, their energies agreed within 0.13 meV per atom in nine of ten, but about one magnetic run in fifty ended in another state."}, "notes": ["A learned potential took the relaxation's first steps, and DFT finished it. No distortion of lower symmetry was looked for, except any that an order of spins or orbitals brings, so the crystal may be unstable against one.", "The hull is built from a list of measured and predicted phases of these elements, in the same method. Most of those were relaxed by a learned potential and then loosely by DFT, which in a few left the potential's cell as it was.", "In our tests the cohesive energies of 22 transition metals missed by 0.4 eV per atom on average, and a compound carries its elements' errors in proportion.", "The states at the Fermi level are averaged over about 0.1 eV.", "A label such as Nb1 counts that element's sites, in the structure's order.", "The formation energy is relative to bcc Nb and hcp Ru.", "Our list of phases has no other structure of this formula, so none was compared."], "values": {"formation_energy_eV_per_atom": -0.167, "energy_above_hull_meV_per_atom": 29, "cohesive_energy_eV_per_atom": 6.57, "band_gap_eV": 0.0, "states_at_fermi_level_per_eV_per_atom": 0.62, "unenhanced_sommerfeld_coefficient_mJ_per_K2_per_mol_of_atoms": 1.46, "density_g_per_cm3": 9.18, "volume_Å3_per_atom": 17.08, "magnetic_order": "none", "dimensions_of_bonding": 3, "is_polar": true, "nearest_neighbours_Å": {"Nb–Ru": 2.69}, "neighbours": {"Nb1, Nb3 and Nb5": "2 Ru at 2.75 to 2.78 Å and 12 Nb (6 at 2.81 to 2.85 and 6 at 3.17 to 3.31 Å)", "Nb2 and Nb6": "4 Ru (2 at 2.74 to 2.76 and 2 at 3.24 to 3.26 Å) and 10 Nb at 2.78 to 3.31 Å", "Nb4": "1 Ru at 2.69 Å and 13 Nb at 2.83 to 3.29 Å", "Nb7": "3 Ru (1 at 2.77, 1 at 3.24 and 1 at 3.25 Å) and 11 Nb (7 at 2.78 to 2.85 and 4 at 3.21 to 3.29 Å)", "Ru1": "12 Nb (6 at 2.69 to 2.77 and 6 at 3.24 to 3.26 Å) and 2 Ru at 2.95 Å", "Ru2": "11 Nb (7 at 2.74 to 2.78 and 4 at 3.24 to 3.25 Å) and 2 Ru at 2.95 and 3.20 Å"}, "lowest_mixture_of_other_formulas": [{"formula": "Nb7Ru", "space_group": "I4/mmm", "share_of_atoms": 0.5, "formation_energy_eV_per_atom": -0.143, "structure_is_from": "Alexandria"}, {"formula": "Nb3Ru", "space_group": "P4/mmm", "share_of_atoms": 0.5, "formation_energy_eV_per_atom": -0.247, "structure_is_from": "OQMD"}], "energy_above_that_mixture_meV_per_atom": 29}, "structure": {"cell": {"a": 6.499, "b": 9.167, "c": 9.173}, "sites": [["Nb", "2a", 0, 0, 0], ["Nb", "2a", 0, 0, 0.4894], ["Nb", "2b", 0.5, 0, 0.0004], ["Nb", "4c", 0.2528, 0, 0.7461], ["Nb", "4d", 0, 0.2472, 0.2455], ["Nb", "4e", 0.5, 0.2392, 0.2505], ["Nb", "8f", 0.2532, 0.2461, 0.4973], ["Ru", "2b", 0.5, 0, 0.5108], ["Ru", "4c", 0.2462, 0, 0.2443]], "relaxed_in": "r²SCAN", "before_relaxation": {"source": "a calculated one from the Alexandria database", "space_group": "Amm2", "cell": {"a": 6.533, "b": 9.225, "c": 9.207}, "sites": [["Nb", "2a", 0, 0, 0], ["Nb", "2a", 0, 0, 0.4909], ["Nb", "2b", 0.5, 0, 0.0007], ["Nb", "4c", 0.2524, 0, 0.7464], ["Nb", "4d", 0, 0.2473, 0.2463], ["Nb", "4e", 0.5, 0.2406, 0.2499], ["Nb", "8f", 0.2528, 0.2465, 0.4975], ["Ru", "2b", 0.5, 0, 0.509], ["Ru", "4c", 0.2463, 0, 0.245]]}}, "notes_on_the_results": {"notes": ["The relaxed crystal is itself among the listed phases, one from Alexandria.", "No lower state came from starting with parallel spins."]}, "run_times": {"relaxation_and_ground_state": ["The learned potential PET-MAD, first guess at the structure, which DFT may not use (16 atoms): 13 s on 4 vCPUs (Intel Xeon).", "r²SCAN single point, 2 runs (16 atoms): 23 s (128 k-points, light settings) and 26 s (32 k-points, spin-polarised) on 4 vCPUs (AMD EPYC).", "r²SCAN single point, 3 runs (16 atoms): from 15 s (128 k-points, spin-polarised, light settings) to 17 s (320 k-points) on 16 vCPUs (AMD EPYC), summing to 48 s.", "r²SCAN relaxation, 2 runs (16 atoms): 23 s (128 k-points, 6 steps) and 42 s (320 k-points, 4 steps) on 16 vCPUs (Intel Xeon).", "r²SCAN single point with band energies (16 atoms, 180 k-points, bands at 140 k-points): 29 s on 16 vCPUs (AMD EPYC).", "Together these used 42 vCPU-minutes."]}}